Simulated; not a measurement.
{"formula": "Ba5Mo2N7", "space_group": "P-1", "property": "spin–orbit splittings at the band edges", "method": {"name": "r²SCAN with spin–orbit coupling", "program": "dft", "known_error": "In our tests on 11 semiconductors with no atom heavier than tellurium, r²SCAN's split-off energies were typically 5% under the measured ones (in Carrier and Wei, arXiv:cond-mat/0403409), while its gaps are usually too narrow, and its spin splittings have had only one test against measurement (Sakano et al., arXiv:1205.3005)."}, "notes": ["The bands, and so the gap, were made self-consistent with spin–orbit coupling, with no atom moved.", "The crystal has an inversion, which with time reversal keeps every level twofold, so no band's spins are split.", "Coordinates of k are in the reciprocal axes of the conventional cell."], "structure": {"cell": {"a": 6.769, "b": 9.646, "c": 9.748, "alpha": 65.06, "beta": 82.56, "gamma": 90.28}, "sites": [["Ba", "2i", 0.0997, 0.2116, 0.4171], ["Ba", "2i", 0.2039, 0.4124, 0.6526], ["Ba", "2i", 0.2303, 0.0094, 0.0683], ["Ba", "2i", 0.361, 0.5855, 0.1693], ["Ba", "2i", 0.3867, 0.8399, 0.7361], ["Mo", "2i", 0.0767, 0.3633, 0.0232], ["Mo", "2i", 0.3815, 0.7848, 0.4073], ["N", "2i", 0.0524, 0.557, 0.832], ["N", "2i", 0.0785, 0.7936, 0.9755], ["N", "2i", 0.1649, 0.67, 0.3975], ["N", "2i", 0.272, 0.9429, 0.4496], ["N", "2i", 0.3289, 0.3075, 0.066], ["N", "2i", 0.4515, 0.1403, 0.7818], ["N", "2i", 0.4793, 0.3368, 0.4349]], "relaxed_in": "r²SCAN", "starting_structure": "a guess, made by putting other elements into another crystal's structure, and relaxing or resizing it with learned potentials"}, "values": {"r²SCAN_gap_without_the_coupling_eV": 1.08, "r²SCAN_gap_with_the_coupling_eV": 1.08, "valence_top_at": "zone-boundary point k = (0.5, 0, 0.5)", "conduction_bottom_at": "zone-boundary point k = (0.5, 0, 0.5)", "valence_spin_splitting_meV": 0, "valence_spin_splitting_coefficient_α_eV_Å": 0, "conduction_spin_splitting_meV": 0, "conduction_spin_splitting_coefficient_α_eV_Å": 0}, "ground_state": {"method": "r²SCAN", "program": "dft", "energy_above_hull_meV_per_atom": 0, "magnetic_order": "none"}, "notes_on_the_results": {"notes": ["Without the coupling, neither edge is a threefold level that lies clear of the other bands, so no split-off energy is given.", "The remaining notes are on the crystal's structure and ground state.", "At its size, the gap in r²SCAN is typically 20 to 40% too narrow, by our tests, and can be under half the real one."]}, "run_times": {"this_property": ["r²SCAN+SOC single point with band energies (28 atoms, 24 k-points, with a search for the band edges over many further k-points): 47 s on 16 vCPUs (AMD EPYC)."]}}